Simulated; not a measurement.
{"formula": "Ti3NiO", "space_group": "Cmcm", "property": "orbital make-up of the electronic states", "method": {"name": "r²SCAN, with Löwdin's projections of the states", "program": "our DFT code", "known_error": "In our tests on 61 crystals, our DFT code and VASP agreed within 0.05 eV on a centre and 1 point on a share nine times in ten, but another choice of orbitals often changes a share by 10 to 60% of itself, and typically moves a centre by 0.1 eV, or by 0.3 for an early metal's d and 0.7 for a metal's p."}, "notes": ["Our DFT code projects the states on free atoms' orbitals, made orthogonal by Löwdin's method, and our own script averages over energy, so counts and shares are approximate.", "A shell's centre is the mean energy of the middle 80% of its filled states, over all its element's atoms, and its marks are the means around their 10% and 90% points. Its count includes its share of the bonds, so a formally empty shell has one too.", "What a shell has below the lowest energy that is counted, as in the 2s bands of N, O and F, is left out, so its count can be short.", "Energies are from the Fermi level, and states are counted down to −12 eV. A shell may have gaps between its marks, so its centre is a mean and needn't be a level. Weight in a distant band can pull a mark far out, and the centre too.", "Densities of states are of both spins, and are converged to about 5%, except beside narrow peaks and in dips. Those at the Fermi level are averaged over about 0.1 eV, so beside a steep edge they take in its tail.", "The rest of the states lies in shells that aren't named, such as most elements' outer s, or in no orbital, as between the atoms. Most metals' empty p shells aren't projected on, so their neighbours' counts and shares take in part of that weight."], "structure": {"cell": {"a": 3.043, "b": 10.214, "c": 8.114}, "sites": [["Ti", "4c", 0, 0.0563, 0.25], ["Ti", "8f", 0, 0.366, 0.0563], ["Ni", "4c", 0, 0.7513, 0.25], ["O", "4a", 0, 0, 0]], "relaxed_in": "r²SCAN", "starting_structure": "a calculated one from the Alexandria database"}, "values": {"filled_shells": {"Ti 3d": {"electrons_per_atom": 2.9, "centre_eV": -2.01, "lower_mark_eV": -5.9, "upper_mark_eV": -0.4}, "Ni 3d": {"electrons_per_atom": 8.8, "centre_eV": -2.74, "lower_mark_eV": -3.3, "upper_mark_eV": -1.4}, "O 2p": {"electrons_per_atom": 4.9, "centre_eV": -7.7, "lower_mark_eV": -8.3, "upper_mark_eV": -6.3}}, "states_at_the_fermi_level_per_eV_per_atom": 0.72, "mean_states_per_eV_per_atom_in_ranges_from_the_fermi_level": {"−1.5 to 0 eV": 0.75, "−0.3 to 0 eV": 0.59, "0 to 0.3 eV": 0.9, "0 to 1.5 eV": 0.91}, "shares_at_the_fermi_level_percent": {"Ti 3d": 74, "Ni 3d": 15, "O 2p": 1, "the rest": 10}, "states_at_the_fermi_level_per_eV_per_atom_of_its_element": {"Ti 3d": 0.89, "Ni 3d": 0.56, "O 2p": 0.035}}, "ground_state": {"method": "r²SCAN", "program": "our DFT code", "energy_above_hull_meV_per_atom": 19, "magnetic_order": "none"}, "notes_on_the_results": {"notes": ["Within 1.5 eV of the Fermi level the density of states, per eV and atom and averaged over about 0.1 eV, is highest (1.09) at the upper end of that range. Within 1.5 eV of the Fermi level it is lowest (0.53) at −0.35 eV."]}, "run_times": {"this_property": ["Our DFT code, r²SCAN single point with density of states (10 atoms, 720 k-points, 3,872-point k-mesh for the density of states): 37 s on 16 vCPUs (AMD EPYC)."]}}